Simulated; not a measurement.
{"formula": "SrGaAlS4", "space_group": "P4/nbm", "property": "effective masses", "method": {"name": "r²SCAN without spin–orbit coupling or phonons, as the bare bands' conductivity masses, averaged over each edge's carriers at 300 K", "program": "The DFT code and BoltzTraP2 26.3.1", "known_error": "In our tests against HSE06 with spin–orbit coupling, r²SCAN's mean masses were 8% off for the electrons of 12 semiconductors and 13% off for the holes of nine, which were mostly too light."}, "notes": ["A carrier's mass is the harmonic mean over directions.", "The distance to the next band is the least at one k-point, among the states within 0.1 eV of the edge.", "Coordinates of k are in the reciprocal axes of the conventional cell.", "The remaining notes are on the crystal's structure and ground state.", "The gap in r²SCAN is typically 20 to 30% too narrow, by our tests."], "structure": {"origin_choice": 2, "cell": {"a": 7.487, "c": 5.948}, "sites": [["Sr", "2a", 0.25, 0.25, 0], ["Ga", "2d", 0.75, 0.25, 0.5], ["Al", "2c", 0.75, 0.25, 0], ["S", "8m", 0.0873, 0.9127, 0.2445]], "relaxed_in": "r²SCAN", "starting_structure": "a calculated one, made by putting other elements into a structure from the Materials Project or the Crystallography Open Database and relaxing it with the learned potential PET-OMat"}, "values": {"electron_mass_mₑ": 0.41, "electron_masses_by_direction_mₑ": {"in the ab plane": 0.55, "along c": 0.27}, "electron_density_of_states_mass_mₑ": 0.43, "effective_density_of_conduction_states_at_300_K_per_cm3": 7e+18, "conduction_bottom_at": "Z", "distance_to_the_next_conduction_band_eV": 1.92, "hole_mass_mₑ": 1.0, "hole_masses_by_direction_mₑ": {"in the ab plane": 0.9, "along c": 1.4}, "hole_density_of_states_mass_mₑ": 3.8, "effective_density_of_valence_states_at_300_K_per_cm3": 1.8e+20, "valence_top_at": "near k = (0.25, 0.25, 0)", "distance_to_the_next_valence_band_eV": 0.0}, "ground_state": {"method": "r²SCAN", "program": "dft", "energy_above_hull_meV_per_atom": 21, "magnetic_order": "none"}, "run_times": {"this_property": ["r²SCAN single point with band energies (14 atoms, 36 k-points, bands at 27 k-points): 14 s on 4 vCPUs (AMD EPYC).", "r²SCAN single point with band energies, 5 runs (14 atoms, 36 k-points): from 12 s to 21 s (both of those: bands at 320 k-points) on 16 vCPUs (AMD EPYC), summing to 77 s.", "BoltzTraP2, band interpolation and Boltzmann transport (14 atoms, 5 bands, 625 irreducible k-points): 13 s on 4 vCPUs (AMD EPYC).", "Together these used 22 vCPU-minutes."]}}